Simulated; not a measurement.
{"film": "amorphous Ga–Zn oxide (Ga:Zn = 1:1)", "defect": "one N in place of an O", "series": "N atoms in place of O in amorphous Ga–Zn oxide (Ga:Zn = 1:1), from site to site", "method": "Plane-wave PAW DFT in our DFT code, at the one k-point (¼, ¼, ¼) and at the film's own fixed lattice. r²SCAN found the structures, with the middle of a smooth cutoff at 330 eV in the searches and then at 540 eV. HSE06, DD-PBE0 and HISS are single points at those structures, at 510 eV. DD-PBE0 has 1/ε∞ = 0.306 of exact exchange, by the film's calculated ε∞, and HISS is a double range-separated hybrid. An even number of electrons was relaxed without spin, and then tested for a lower magnetic state in r²SCAN, but not in the hybrids. \"HSE06, relaxed\" is no single point, but has each structure converged again in HSE06. At each charge DFT relaxed starting structures about the site. Where a first round of those gave a form of the wanted sort, with an even number of electrons, a learned potential proposed more. The lowest form of that sort was taken, which needn't be the lowest in the cell. Where hops were searched, it then settled, step by step, into any lower minimum that it reaches with its charge kept, either over less than 0.2 eV or, if that minimum is no hop away, by a way no higher than its lowest hop. The film wasn't annealed about it. At −1 it's the ion N³⁻ at the chosen O's site, or within 2.5 Å of it. At 0 that N has one hole, and at +1 it's bonded to a neighbouring O, wherever the two then lie. A lone N with two holes, or one that is bonded to several O, wasn't searched. A single hole counts as trapped if two atoms have at least 0.45 of its spin in r²SCAN, by Hirshfeld's moments. r²SCAN tends to spread a hole, and to distort the film too little about it. It may find none where a hybrid would, and the hybrids' single points may bind one too weakly. That, or a missed form, would make the correlation energy U too low. A formation energy has the Fermi level at the same method's conduction edge, counts N from ½N₂ and O from ½O₂ at rest, and has Kumagai and Oba's correction for a charge's images. A level (q/q′) is the Fermi level at which those charges' lowest forms tie. Unless they say otherwise, levels are counted from the same method's conduction edge in the perfect cell, with its atoms at rest, so a positive one is in the band. The valence edge is that cell's highest filled level, and a level under it means that the holes would rather be in the band. Two charges' forms may lie at different places, and what is calculated from both then includes the energy of that move. The edges are from a 2×2×2 mesh through Γ. Electrons that spread over more than a quarter of the atoms are the band's, and give no value. Atoms' charges and spins, lengths and harmonic wavenumbers are r²SCAN's, the last with all but the defect's own atoms held. A free energy adds the ideal gases, those atoms' modes and an O₂'s spin states, less the chosen O's three modes for each O of the film that those atoms include or replace, and no other change in the film's vibrations or edges. To see whether the glass itself had relaxed, each of r²SCAN's forms was undone and relaxed, which can miss a gain. A form one hop away wasn't, and may include one. It's the end of a hop that was recorded, and others may end lower. In, Ga and Zn count as bonded to O, F or N within 2.65, 2.35 and 2.5 Å, and to Cl within 0.35 more. Two anions are bonded within 2.1 Å, or 2.3 with Cl. A metal's count of O leaves out an added O₂. Its bond to O is broken or made if it passes that length by 0.15 Å on both sides. Coordinates are in Å from the middle of the defect's anions, or from the O that has most of a lone hole, as are a form's distances to the chosen site and to other forms. The film's change leaves out any atom that is added or taken out, with its bonds.", "film's_making": "The film is modelled by 8 cubic, periodic and stoichiometric cells of 162 atoms, with no surface and no hydrogen of their own. A learned potential cooled each from a melt, at 10 K/ps from 1,900 to 700 K, at no pressure. r²SCAN relaxed the cells to zero pressure, though a cube keeps a shear stress of about 1 GPa, and aged them: it put a vacancy (neutral, and +2) or a proton at each O, or a hydride beside each metal atom, relaxed, undid that and relaxed again, and kept any form that was over 0.04 eV lower with no O–O or metal–metal bond. A wider search can still find lower ones. A sputtered or ALD film isn't made so, and its structure may differ.", "known_errors": "At 30 sites of ten such defects in three compositions, r²SCAN's search was repeated with up to twice the starts and other random shakes. Of their 55 forms, 51 kept their energy within 0.05 eV. The other four differed by 0.3 to 0.5 eV (20 to 35% of r²SCAN's mean gap), two each way, so a search can miss a lower form. In cells four times as large, relaxed again in r²SCAN at the lower cutoff and with no new search, 55 formation energies moved by 0.13 eV, and 39 levels by 0.12 (root mean squares; both about 9% of that gap). Those of charged added O, of two holes and of two trapped electrons moved by up to 0.5. At the same structures, 16 r²SCAN levels differed in VASP by 0.04 eV, and 47 formation energies by 0.08 (root mean squares; 3 and 6% of that gap). From each method's conduction edge, 27 two-electron levels of added O, and of N, F or Cl in an O's place, lay on average 0.60 eV higher in r²SCAN than in the RPA with G₀W₀'s edge, and 0.42 higher in HSE06 (20 and 14% of G₀W₀'s gap). DD-PBE0's and HISS's differed from the RPA's by 2 and 4% of it (root mean squares).", "lab_check": "No energy or level of this defect in an amorphous film was compared with a measurement, so those and their trends with composition are unchecked. In crystals, the enthalpies of making Zn₃N₂, GaN and InN from their metals' oxides and N₂, with O₂ given off, were compared with measured ones, at 298 K and with r²SCAN's harmonic modes. HSE06's were 8% too low (0.39 eV for each N; a root mean square), which misses our bar of 0.2 eV, DD-PBE0's 8%, r²SCAN's 6% and HISS's 3%. HSE06's changes between metals were off by 22% of the measured changes, within our bar of 50%. In crystalline ZnO, the (0/−1) level's depth under the conduction edge was compared with a measured optical threshold. HSE06's was 45% too shallow (0.95 eV), which misses our bar of 0.3 eV, r²SCAN's 72%, DD-PBE0's 30% and HISS's 27%, though a threshold can overstate a level's depth. There HSE06 puts most of the neutral form's hole on N, as is observed. The level's change between oxides is unchecked. HSE06's gap of amorphous InGaZnO₄ is 21% under measured ones, and DD-PBE0's and HISS's are 8 to 9% over.", "cell": {"atoms": "Ga36 Zn36 O90", "side_Å": 12.71, "film's_density_g/cm³": 5.17}, "site": "cell 3, site 78 (GaZn2), an O that was chosen at random, apart from its cell's others", "that_O_in_the_perfect_film": {"its_metals_(and_how_many_O_each_has)": "Ga at 1.79 Å (4 O), Zn at 1.90 Å (4 O), Zn at 1.95 Å (4 O)", "Bader_charge_e": -1.29, "electron's_potential_energy_over_the_mean_at_O_eV": 0.56, "atoms_within_3.5_Å_of_it_xyz": "O 0.00 0.00 0.00; Ga -0.72 1.62 -0.25; Zn 1.26 -0.70 -1.24; Zn -1.36 -1.07 0.91; Zn 0.52 1.06 2.48; O -0.71 -0.42 2.72; O -1.01 2.21 1.60; O -2.30 1.60 -1.17; O 1.98 1.89 1.52; O 0.28 3.00 -0.89; O -3.02 0.12 1.11; O 2.37 -2.09 -0.58; O 2.26 0.82 -2.22; O -1.67 -2.82 0.28; O 0.58 -0.96 -3.13"}, "cell's_gap_eV": {"r²SCAN": 1.62, "HSE06": 2.84, "DD-PBE0": 4.11, "HISS": 3.76, "HSE06, relaxed": 2.87}, "calculated_static_permittivity_in_the_correction": 10.8, "charges": [{"charge": "+1", "starting_structures": "33, of which 4 shared their charge with a band, or had no bond to hold it", "it_is": "N bonded to an O", "bonds": ["O–N at 1.515 Å"], "its_anions": [{"atom": "O", "its_metals_(and_how_many_O_each_has)": "Zn at 1.97 Å (4 O), Zn at 2.09 Å (4 O)", "Bader_charge_e": -0.84}, {"atom": "N", "its_metals_(and_how_many_O_each_has)": "Zn at 1.86 Å (1 O), Ga at 1.92 Å (3 O), Zn at 1.97 Å (3 O)", "Bader_charge_e": -0.89}], "from_the_chosen_site_Å": 1.1, "film's_change": {"furthest_move": "Zn by 1.89 Å", "move_over_0.5_Å": "3 Zn, 11 O and 2 Ga", "bonds_broken": "3 Ga–O and 2 Zn–O", "bonds_made": "1 Ga–O and 2 Zn–O"}, "atoms_within_3.5_Å_xyz": "O 0.24 -0.16 0.70; N -0.24 0.16 -0.70; Zn -1.65 -1.06 -0.71; Zn 0.54 1.60 1.54; Ga -0.98 1.90 -0.97; Zn 1.12 -0.31 -2.05; Zn 1.88 -1.41 0.99; O -1.26 2.47 0.86; O 2.01 -1.81 -1.12; O 1.89 2.28 0.38; O -2.95 0.05 1.13; Ga -2.13 -0.95 2.59; O -0.53 -0.61 3.39", "its_own_atoms'_wavenumbers_cm⁻¹": [791, 680, 619, 451, 346, 281], "formation_energy_eV": {"r²SCAN": 5.6, "HSE06": 5.88, "DD-PBE0": 6.52, "HISS": 6.53, "HSE06, relaxed": 5.87}, "of_which_the_images'_correction_in_r²SCAN_eV": 0.2, "to_add_for_a_free_energy_eV": {"against": "1 bar of N₂ and 0.2 bar of O₂"}}, {"charge": "0", "starting_structures": "8, of which 1 shared their charge with a band, or had no bond to hold it", "its_anions": [{"atom": "N", "its_metals_(and_how_many_O_each_has)": "Ga at 1.84 Å (3 O), Zn at 1.89 Å (3 O), Zn at 1.94 Å (3 O)", "Bader_charge_e": -1.13, "spin": 0.78}], "atoms_with_at_least_0.1_of_the_hole's_spin": [{"atom": "N", "its_metals_(and_how_many_O_each_has)": "Ga at 1.84 Å (3 O), Zn at 1.89 Å (3 O), Zn at 1.94 Å (3 O)", "Bader_charge_e": -1.13, "spin": 0.78, "is_the_defect's_own_atom": true}], "from_the_chosen_site_Å": 0.22, "film's_change": {"furthest_move": "O by 0.15 Å"}, "atoms_within_3.5_Å_xyz": "N 0.00 0.00 0.00; Ga -0.62 1.74 -0.09; Zn 1.39 -0.62 -1.13; Zn -1.29 -0.98 1.06; O -0.60 -0.31 2.88; O -2.21 1.76 -1.00; Zn 0.58 1.23 2.73; O -0.91 2.32 1.76; O -2.94 0.23 1.28; O 2.02 1.92 1.62; O 0.71 -0.87 -3.02; O 0.37 3.13 -0.73; O -1.71 -2.74 0.49; O 2.55 -1.99 -0.50; O 2.37 0.92 -2.09", "formation_energy_eV": {"r²SCAN": 4.44, "HSE06": 4.57, "DD-PBE0": 4.57, "HISS": 4.61, "HSE06, relaxed": 4.56}}, {"charge": "−1", "starting_structures": "25", "it_is": "a nitride ion", "its_anions": [{"atom": "N", "its_metals_(and_how_many_O_each_has)": "Ga at 1.86 Å (3 O), Zn at 1.90 Å (2 O), Zn at 1.92 Å (3 O), Zn at 2.03 Å (4 O)", "Bader_charge_e": -1.53}], "from_the_chosen_site_Å": 0.35, "film's_change": {"furthest_move": "Ga by 0.97 Å", "move_over_0.5_Å": "2 Ga, 2 O and 1 Zn", "bonds_broken": "2 Ga–O and 1 Zn–O", "bonds_made": "2 Ga–O"}, "atoms_within_3.5_Å_xyz": "N 0.00 0.00 0.00; Ga -0.86 1.56 -0.52; Zn -1.44 -1.22 0.17; Zn 1.17 -0.65 -1.38; Zn 0.64 0.90 1.71; O -1.10 2.21 1.31; O -0.87 -0.04 2.97; O 2.10 2.02 1.12; O -2.94 -0.23 1.10; O 0.11 2.97 -1.21; O 2.26 -2.14 -0.85; O -2.46 1.56 -1.43; Ga -2.25 1.07 2.17; O 2.33 0.73 -2.40; O 0.49 -0.96 -3.28", "its_own_atoms'_wavenumbers_cm⁻¹": [688, 606, 504], "highest_filled_Kohn–Sham_level,_where_it's_over_the_valence_edge_and_lies_at_the_defect,_from_the_conduction_edge_eV": {"HSE06": -2.27, "DD-PBE0": -3.48, "HISS": -3.06, "HSE06, relaxed": -2.31}, "formation_energy_eV": {"r²SCAN": 3.89, "HSE06": 3.58, "DD-PBE0": 3.08, "HISS": 3.33, "HSE06, relaxed": 3.56}, "of_which_the_images'_correction_in_r²SCAN_eV": 0.13, "to_add_for_a_free_energy_eV": {"against": "1 bar of N₂ and 0.2 bar of O₂", "100 °C": -0.04}}], "between_the_charges'_forms_in_r²SCAN_Å": {"+1 and 0": 1.2, "+1 and −1": 0.8, "0 and −1": 0.5}, "levels_from_the_conduction_edge_eV": {"(+1/−1)": {"r²SCAN": -0.86, "HSE06": -1.15, "DD-PBE0": -1.72, "HISS": -1.6, "HSE06, relaxed": -1.16}, "(+1/0)": {"r²SCAN": -1.17, "HSE06": -1.31, "DD-PBE0": -1.95, "HISS": -1.92, "HSE06, relaxed": -1.31}, "(0/−1)": {"r²SCAN": -0.55, "HSE06": -0.99, "DD-PBE0": -1.49, "HISS": -1.29, "HSE06, relaxed": -1.0}}, "those_levels_over_the_valence_edge_eV": {"(+1/−1)": {"r²SCAN": 0.76, "HSE06": 1.7, "DD-PBE0": 2.39, "HISS": 2.16, "HSE06, relaxed": 1.71}, "(+1/0)": {"r²SCAN": 0.45, "HSE06": 1.54, "DD-PBE0": 2.16, "HISS": 1.84, "HSE06, relaxed": 1.56}, "(0/−1)": {"r²SCAN": 1.07, "HSE06": 1.86, "DD-PBE0": 2.62, "HISS": 2.47, "HSE06, relaxed": 1.87}}, "correlation_energy_U,_the_second_electron's_level_less_the_first's_eV": {"r²SCAN": 0.62, "HSE06": 0.32, "DD-PBE0": 0.46, "HISS": 0.63, "HSE06, relaxed": 0.3}, "stablest_of_these_charges_at_the_conduction_edge,_before_any_hop": {"r²SCAN": "−1", "HSE06": "−1", "DD-PBE0": "−1", "HISS": "−1", "HSE06, relaxed": "−1"}, "those_methods_agree_on_it": true, "formation_energy_of_this_site's_bare_vacancy,_before_any_settling_elsewhere,_by_charge_eV": {"+2": {"r²SCAN": 4.86, "HSE06": 5.32, "DD-PBE0": 6.48, "HISS": 6.45, "HSE06, relaxed": 5.33}, "0": {"r²SCAN": 3.64, "HSE06": 3.5, "DD-PBE0": 3.64, "HISS": 3.97, "HSE06, relaxed": 3.49}}, "energy_of_filling_it_from_½N₂,_with_electrons_at_the_conduction_edge_eV": {"from charge 0 to −1": {"r²SCAN": 0.25, "HSE06": 0.08, "DD-PBE0": -0.56, "HISS": -0.64, "HSE06, relaxed": 0.06}, "from charge +2 to −1": {"r²SCAN": -0.97, "HSE06": -1.74, "DD-PBE0": -3.4, "HISS": -3.12, "HSE06, relaxed": -1.78}}, "repeats": [{"method": "Exact exchange with RPA correlation in our DFT code, on r²SCAN's orbitals, with a screening cutoff of 200 eV and at the same k-point and structures. The program warns of so coarse a mesh, but in one InGaZnO₄ cell a 2×2×2 one moved a level and two barriers of vacancies or H by under 0.01 eV (about 1% of a barrier). The gap and the edge are G₀W₀'s, on r²SCAN, with a 2×2×2 mesh and a screening cutoff of 100 eV, and the images' correction is r²SCAN's.", "cell's_gap_eV": 3.51, "level_(+1/−1)_from_the_conduction_edge_eV": -1.66}], "notes": ["At charge +1, the film doesn't go back once the defect is undone, but in r²SCAN stays 0.17 eV over where it began."], "note_on_the_runs": "A run of rough relaxations has up to four, with the time of all and the steps of the longest.", "run_times": ["rough r²SCAN relaxations of a search, in our DFT code, 40 runs (162 atoms): 131 to 1,985 s each on 4 vCPUs (AMD EPYC, Intel Xeon).", "relaxations with a learned potential, and not DFT, 2 runs (162 atoms): 4 s each on one shared H100.", "r²SCAN relaxation and single point, in our DFT code, 5 runs (162 atoms): 157 to 531 s each on 8 vCPUs (AMD EPYC, Intel Xeon).", "single points in HSE06, DD-PBE0, HISS, with the search for lower states, in our DFT code, 4 runs (162 atoms): 41 to 83 s each on one H100.", "HSE06 relaxation and single point, in our DFT code, 4 runs (162 atoms): 20 to 39 s each on one H100.", "r²SCAN force constants by finite differences, in our DFT code, 3 runs (162 atoms): 134 to 311 s each on 8 vCPUs (AMD EPYC).", "the molecule N₂ in each method, with its modes, in our DFT code (2 atoms): 127 s on 8 vCPUs (AMD EPYC).", "the molecule O₂ in each method, in our DFT code (2 atoms): 79 s on one H200.", "single point with r²SCAN, then GW, in our DFT code (162 atoms): 45 s on one H100.", "single point with r²SCAN, then the RPA, in our DFT code, 2 runs (162 atoms): 82 to 85 s each on one H100.", "single points in r²SCAN, HSE06, DD-PBE0, HISS, with the search for lower states, in our DFT code (162 atoms): 125 s on one H100.", "single points in HSE06, with the search for lower states, in our DFT code (162 atoms): 37 s on one H100."]}